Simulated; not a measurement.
{"formula": "K4BeP2", "space_group": "R-3m", "property": "point defect", "of": {"defect": "Si on P's site"}, "method": {"name": "HSE06 supercell at one k-point, with the atoms held where r²SCAN+rVV10 left them after a search in PBEsol, and corrected for its size", "program": "VASP 6.6.1, with our DFT code for the band gap and the permittivities, and pydefect 0.10.1 for the correction", "known_error": "Only two deep acceptors' levels were checked, which were 0.06 and 0.13 eV deeper than measured; it binds localised holes less deeply than our study in r²SCAN, by up to 2 eV in the widest gaps."}, "notes": ["Charges from +1 to −1 were calculated, in a supercell of 56 atoms whose images lie 11.1 Å apart. There, at one mean-value k-point, away from Γ, VASP relaxed eight defect structures with PBEsol, and then, with r²SCAN+rVV10, the best at each charge that the defect held. A relaxation stops, often at its first step in the second functional, once it is predicted to gain under 4 meV more in the first or 8 meV in the second, and that gain is counted. One that runs out of steps may have up to 50 meV left. The size correction (after Kumagai and Oba) uses a static permittivity of 6.4 to 10.0 by axis.", "Each charge's spin was chosen at a k-point that splits degenerate levels, and in PBEsol unless another came close there, so a higher one may be the true one. Only the nearest neighbours are listed, so longer bonds may be left out.", "The remaining notes are on the crystal's structure and ground state.", "The gap in r²SCAN+rVV10 is typically 20 to 30% too narrow, by our tests."], "structure": {"cell": {"a": 5.529, "c": 25.056}, "sites": [["K", "6c", 0, 0, 0.2085], ["K", "6c", 0, 0, 0.3761], ["Be", "3a", 0, 0, 0], ["P", "6c", 0, 0, 0.0791]], "relaxed_in": "r²SCAN+rVV10", "starting_structure": "a measured one from the Crystallography Open Database"}, "values": {"host_band_gap_eV": 1.89, "stable_charges": [1, 0, -1], "transition_levels": [{"charges": "+1/0", "above_valence_band_eV": 0.4, "below_conduction_band_eV": 1.48}, {"charges": "0/-1", "above_valence_band_eV": 1.48, "below_conduction_band_eV": 0.41}]}, "ground_state": {"method": "r²SCAN+rVV10", "program": "our DFT code", "energy_above_hull_meV_per_atom": 0, "magnetic_order": "none"}, "notes_on_the_results": {"notes": ["VASP then ran HSE06 on four of the defect's structures and on the perfect cell, with the atoms held. Those are the states that were stable in r²SCAN or might become so, and the hybrid hasn't tested any other charge. The valence-band top is the perfect cell's highest level, moved by r²SCAN's step from its k-point to the true top, and the gap of 1.9 eV is HSE06's by our DFT code.", "As the Fermi level rises through the gap, the defect's charge goes from +1 to 0, then −1. (+1/0) lies 0.40 eV above the valence-band top and 1.48 eV below the conduction-band bottom. (0/−1) lies 1.48 eV above the valence-band top and 0.41 eV below the conduction-band bottom.", "Counting from the valence-band top, the study from r²SCAN+rVV10's energies, in the same gap, has (+1/0) unsettled at 0.13 eV; (0/−1) at 1.71 eV. That study's energy at a charge of 0 isn't plain r²SCAN's, whose self-interaction tends to spread a carrier. The trapped hole's energy is taken from its orbital, as calculated in the same structure without that carrier.", "At a charge of −1, it has 1 Be at 2.09 Å, where P had 1 Be at 1.98 Å. At a charge of 0, with one unpaired electron and 48% of the atoms' spin on one Si, it has 1 Be at 2.11 Å, where P had 1 Be at 1.98 Å. At a charge of +1, with two unpaired electrons and 50% of the atoms' spin on one Si, it has 1 Be at 2.14 Å, where P had 1 Be at 1.98 Å.", "With self-interaction taken out, the study in r²SCAN traps a hole 1.71 eV from the valence-band top, at a charge of 0. Methods can differ by half an eV or more on such a carrier, even on one structure."]}, "run_times": {"this_property": ["Our DFT code, r²SCAN single point, 2 runs (7 atoms): 3 s (49 k-points) and 6 s (196 k-points) on 4 vCPUs (AMD EPYC).", "Our DFT code, r²SCAN single point with band energies, 2 runs (7 atoms, 49 k-points): 3 s (bands at 9 k-points) and 7 s (bands at 36 k-points) on 4 vCPUs (AMD EPYC).", "Our DFT code, HSE06 single point with band energies (7 atoms, 49 k-points, bands at 1 k-point): 20 s on 16 vCPUs (Intel Xeon).", "Our DFT code, r²SCAN single point with band energies (7 atoms, 108 k-points, bands at 4 k-points): 5 s on 4 vCPUs (Intel Xeon).", "Our DFT code, r²SCAN DFPT Γ-point phonons, permittivity and Born charges with their ground state (7 atoms, 108 k-points, further k-points of its own for the field's response): 24 s on 16 vCPUs (Intel Xeon).", "pydefect, finite-size charge corrections, 16 runs: 2 to 3 s each on 4 vCPUs, summing to 37 s.", "Its runs, timed or not, include those on the perfect crystal, and the semilocal search for the defect's structures."]}}